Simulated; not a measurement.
{"formula": "Gd2H2I3Cl", "space_group": "P3m1", "property": "refractive index and optical absorption", "method": {"name": "r²SCAN+rVV10 by independent particles, moved to HSE06's gap, without excitons, local fields, phonons or spin–orbit coupling", "program": "dft", "known_error": "We have no test on magnets, and in our tests on 54 other crystals with direct gaps over 1.2 eV, it missed the refractive index measured below the gap by 3% on average."}, "notes": ["In a magnet one shift for all transitions is crude, and those within an ion's own shell, which colour many such crystals, are missing. Local fields would lower the index and the absorption most for light polarised perpendicular to its layers. In our tests on four layered semiconductors, that index less the one within the layers was 0.2 to 0.6 too high, so a large birefringence may be half the real one, and a small one many times too small or of the wrong sign. If p, d or f levels of I form a band edge, spin–orbit coupling mixes them, which can brighten a weak or forbidden transition, though not one that parity forbids. r²SCAN+rVV10 misplaces the f levels of Gd, so the transitions from or to them are unreliable.", "Spin–orbit coupling, which is left out, narrows the band gap by an estimated 0.35 eV, and may move the onsets by as much.", "The onsets share the error of HSE06's gap. In our tests on 150 semiconductors to which it gave 1 to 4 eV, HSE06 missed the measured gap by 0.3 eV on average, and was up to about 1 eV too narrow in ionic ones.", "The remaining notes are on the crystal's structure and ground state.", "The gap of a halide in r²SCAN+rVV10 is typically 25 to 35% too narrow, by our tests.", "With spin–orbit coupling a gap in r²SCAN+rVV10 is usually too narrow, so it needn't be nearer the real one than the gap without.", "r²SCAN+rVV10 can choose the wrong magnetic order, or give one to a crystal that really has none."], "caution": "Some of these results are doubtful; see the notes after them.", "values": {"refractive_index_at_long_wavelengths": 2.16, "electronic_permittivity": 4.65, "refractive_index_at_589_nm": 2.22, "refractive_index_at_589_nm_by_polarisation": {"across c": 2.24, "along c": 2.19}, "birefringence_at_long_wavelengths": 0.039, "birefringence_at_589_nm": 0.047, "abbe_number": 25, "onset_of_direct_absorption_at_1_per_μm_eV": 4.41, "onset_above_band_gap_eV": 0.41, "onset_of_direct_absorption_at_10_per_μm_eV": 4.79, "direct_absorption_at_589_nm_per_μm": 0, "efficiency_of_an_ideal_solar_cell_0.5_μm_thick_by_direct_absorption_percent": 0.0}, "structure": {"cell": {"a": 3.967, "c": 14.805}, "sites": [["Gd", "1a", 0, 0, 0], ["Gd", "1a", 0, 0, 0.4732], ["H", "1b", "1/3", "2/3", 0.4765], ["H", "1c", "2/3", "1/3", 0.9998], ["I", "1b", "1/3", "2/3", 0.1444], ["I", "1b", "1/3", "2/3", 0.8553], ["I", "1c", "2/3", "1/3", 0.6189], ["Cl", "1c", "2/3", "1/3", 0.3605]], "relaxed_in": "r²SCAN+rVV10", "starting_structure": "a calculated one from the Open Quantum Materials Database"}, "ground_state": {"method": "r²SCAN+rVV10", "program": "dft", "energy_above_hull_meV_per_atom": 9, "magnetic_order": "antiferromagnetic"}, "notes_on_the_results": {"notes": ["Every transition is moved up by 1.41 eV, which makes the least direct gap 4.14 eV, as in HSE06. The band gap in HSE06 is 4.00 eV, and without phonons nothing is absorbed between the two.", "The transition across r²SCAN+rVV10's least direct gap is weak: its Kane energy 2|p|²/m is 0.04 eV, as a mean over polarisations (0.03 across c and 0.07 along c). That is summed over the 2 transitions within about 0.03 eV of the lowest. The first transition at that point whose mean Kane energy is 1 eV or more lies 1.15 eV higher.", "The polarisations' onsets lie close together: their spread, from where one reaches 1 per μm to where all do, is 0.06 eV.", "Up to 11 eV, the mean ε₂, smoothed by 0.1 eV, has peaks of 8.0 at 7.2 eV and 5.3 at 10.2 eV.", "The order of its spins splits polarisations that the given structure makes alike, so the spread of the onsets is unsure, and the birefringence may owe something to that order."]}, "run_times": {"this_property": ["HSE06 single point with band energies (16 atoms, 18 k-points, bands at 8 k-points, spin-polarised): 3.4 min on 16 vCPUs (Intel Xeon).", "r²SCAN+rVV10 single point with independent-particle optics (16 atoms, 144 k-points, 218 bands, k·p interpolation between the k-points, spin-polarised): 2.4 min on 16 vCPUs (Intel Xeon).", "r²SCAN+rVV10 single point with independent-particle optics (16 atoms, 144 k-points, 1 k-point for the optics, 81 empty bands, spin-polarised): 2.2 min on 16 vCPUs (Intel Xeon).", "Together these used 2.1 vCPU-hours."]}}